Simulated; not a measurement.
{"formula": "BaSnO3", "space_group": "Pm-3m", "property": "band gap under pressure", "method": {"name": "r²SCAN, from cells of slightly less and more volume with the shape and atoms relaxed, at 0 K", "program": "dft", "known_error": "In our tests of r²SCAN on nine mostly stiff crystals without moments, the gap's dE/d ln V was on average 1.0 eV from the measured one and its dE/dP 7 meV per GPa, though a soft crystal's error per GPa can be many times that."}, "notes": ["The slopes leave out spin–orbit coupling, which can change them.", "The remaining notes are on the crystal's structure and ground state.", "The gap of an oxide of Zn, Cd, In or tetravalent Sn in r²SCAN is often half the real one."], "values": {"gap_slope_with_pressure_meV_per_GPa": 82.1, "gap_slope_with_log_volume_eV": -13.0, "least_direct_gap_slope_with_log_volume_eV": -12.7, "hydrostatic_bulk_modulus_GPa": 159}, "measured": ["The measured bulk modulus is 176 GPa, at room temperature, by x-ray diffraction under pressure, on a powder (Phelan et al., Journal of Solid State Chemistry, 2018).", "A bulk modulus that is fitted to volumes under pressure depends on how fast the fit lets it rise with pressure, and can be off by several per cent. At room temperature it also tends to lie below its value at 0 K.", "Measured: bulk modulus 178 GPa (cubic perovskite, powder, high-pressure x-ray diffraction)."], "structure": {"cell": {"a": 4.131}, "sites": [["Ba", "1a", 0, 0, 0], ["Sn", "1b", 0.5, 0.5, 0.5], ["O", "3c", 0, 0.5, 0.5]], "relaxed_in": "r²SCAN", "starting_structure": "a calculated one from the Open Quantum Materials Database"}, "ground_state": {"method": "r²SCAN", "program": "dft", "energy_above_hull_meV_per_atom": 0, "band_gap_eV": 1.56, "band_gap_with_spin_orbit_eV": 1.57, "magnetic_order": "none"}, "notes_on_the_results": {"notes": ["With 2% less and more volume (steps of 0.02 in ln V), and the shape and atoms relaxed, the pressure changes by +3.32 and −3.02 GPa, which is a bulk modulus of 159 GPa.", "The r²SCAN gap changes by +264 meV when squeezed and by −257 meV when stretched, so dE/d ln V is −13.02 eV and dE/dP is 82.1 meV per GPa.", "The least direct gap changes by +257 meV when squeezed and by −251 meV when stretched, so its dE/d ln V is −12.69 eV and its dE/dP is 80.0 meV per GPa.", "The remaining notes are on the crystal's structure and ground state.", "The crystal's relaxation began in space group Pnma with 20 atoms in the primitive cell, and ended within 0.03 Å of the higher symmetry of space group Pm-3m."]}, "run_times": {"this_property": ["r²SCAN relaxation in a fixed cell, 3 runs (5 atoms, 9×9×9 k-mesh, 1 step): 6 to 8 s each on 4 vCPUs (AMD EPYC), summing to 20 s.", "r²SCAN single point with band energies, 3 runs (5 atoms, 128 k-points, bands at 20 k-points): 5 to 6 s each on 4 vCPUs (AMD EPYC), summing to 16 s.", "Together these used 2.4 vCPU-minutes."]}}